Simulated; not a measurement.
{"formula": "Ba2Rh3IrO12", "space_group": "R3m", "property": "band gap", "method": {"name": "HSE06, without phonons or spin–orbit coupling", "program": "dft", "known_error": "In our one test on a magnet of a 4d or 5d metal HSE06's gap was about 2 eV wider than the measured one, and in 44 magnetic insulators of 3d metals it missed by 0.7 eV on average."}, "notes": ["The least direct gap is taken within one spin.", "HSE06 with spin–orbit coupling isn't set up here for magnets.", "Spin–orbit coupling, which is left out, may change this gap.", "An atomic sphere holds only a third to three quarters of a 4d or 5d ion's spin.", "Coordinates of k are in the reciprocal axes of the conventional cell.", "The remaining notes are on the crystal's structure and ground state.", "Without a U, r²SCAN can turn an insulating oxide or halide with moments into a metal.", "The magnetic orders were compared without spin–orbit coupling, which is strong on Rh and Ir, and can change which is lowest.", "r²SCAN can give a metal moments that are too large, or that the real one lacks, and can choose the wrong order."], "caution": "Some of these results are doubtful; see the notes after them.", "structure": {"cell": {"a": 7.055, "c": 17.383}, "sites": [["Ba", "3a", 0, 0, 0], ["Ba", "3a", 0, 0, 0.25], ["Rh", "9b", 0.1655, 0.8345, 0.4924], ["Ir", "3a", 0, 0, 0.6614], ["O", "9b", 0.1313, 0.8687, 0.6025], ["O", "9b", 0.1313, 0.8687, 0.86], ["O", "9b", 0.1932, 0.8068, 0.134], ["O", "9b", 0.2007, 0.7993, 0.3846]], "relaxed_in": "r²SCAN", "starting_structure": "a calculated one from the Alexandria database"}, "values": {"band_gap_eV": 0.34, "gap_type": "indirect", "valence_top_at": "zone-boundary point k = (0.5, 0, 0.5)", "conduction_bottom_at": "zone-boundary point k = (0, 0, 1.5)", "least_direct_gap_eV": 0.53, "least_direct_gap_at": "zone-boundary point k = (0.5, 0, 0.5)", "band_gap_with_spin_orbit_eV": null, "sizes_of_the_largest_moments_within_atomic_spheres_μB": {"Rh": 0.81, "Ir": 0.6, "O": 0.31}}, "ground_state": {"method": "r²SCAN", "program": "dft", "energy_above_hull_meV_per_atom": 94, "band_gap_eV": 0.0, "band_gap_with_spin_orbit_eV": 0.0, "magnetic_order": "ferrimagnetic", "kind_of_order_is_decided_in_this_method": false}, "notes_on_the_results": {"notes": ["Both edges belong to the minority spin.", "HSE06 can hold up moments and open a false gap in a compound of a 4d or 5d metal that is really a metal, as many ruthenates and molybdates are.", "The remaining notes are on the crystal's structure and ground state.", "The crystal's relaxation began in space group R-3m with 18 atoms in the primitive cell, and didn't keep that symmetry.", "The magnetic order is undecided, since the lowest states are too close to rank with confidence."]}, "run_times": {"this_property": ["HSE06 single point with band energies, 3 runs (18 atoms, 4×4×4 k-mesh, spin-polarised): from 3.5 min to 5.2 min (both of those: bands at 5 k-points) on 16 vCPUs (Intel Xeon), summing to 14 min.", "PBEsol+U single point, 5 runs (18 atoms, 2×2×2 k-mesh, spin-polarised): 7 to 16 s each on 4 vCPUs (Intel Xeon), summing to 62 s.", "PBEsol+U search for the lowest filling of the orbitals (18 atoms, 2×2×2 k-mesh, spin-polarised, light settings): 1.8 min on 4 vCPUs (Intel Xeon).", "PBEsol+U single point (18 atoms, 2×2×2 k-mesh, spin-polarised): 37 s on 4 vCPUs (Intel Xeon).", "Together these used 3.9 vCPU-hours."]}}